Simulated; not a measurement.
{"formula": "ZrAgZn2", "space_group": "P4/mmm", "property": "relaxed structure and formation energy", "method": {"name": "r²SCAN", "program": "dft", "known_error": "On alloys and other crystals with few anions or none in our tests, it missed measured formation enthalpies by 0.05 eV per atom and volumes by 1.5% on average. Its competing phases and elements may have used any of our builds. Put on one zero, their energies agreed within 0.13 meV per atom in nine of ten, but about one magnetic run in fifty ended in another state."}, "notes": ["A learned potential took the relaxation's first steps, and DFT finished it. No distortion of lower symmetry was looked for, except any that an order of spins or orbitals brings, so the crystal may be unstable against one.", "The hull is built from a list of measured and predicted phases of these elements, in the same method. Most of those were relaxed by a learned potential and then loosely by DFT, which in a few left the potential's cell as it was.", "In our tests the cohesive energies of 22 transition metals missed by 0.4 eV per atom on average, and a compound carries its elements' errors in proportion.", "The states at the Fermi level are averaged over about 0.1 eV.", "The formation energy is relative to ω-Zr (lower in r²SCAN than its usual form), fcc Ag and hcp Zn.", "Our list of phases has no other structure of this formula, so none was compared."], "caution": "Some of these results are doubtful; see the notes after them.", "values": {"formation_energy_eV_per_atom": -0.177, "energy_above_hull_meV_per_atom": 104, "cohesive_energy_eV_per_atom": 3.05, "band_gap_eV": 0.0, "states_at_fermi_level_per_eV_per_atom": 0.5, "unenhanced_sommerfeld_coefficient_mJ_per_K2_per_mol_of_atoms": 1.18, "density_g_per_cm3": 8.1, "volume_Å3_per_atom": 16.9, "magnetic_order": "none", "list_of_orders": [{"order": "parallel spins", "energy_meV_per_magnetic_atom": -1.0}, {"order": "no moments", "energy_meV_per_magnetic_atom": 0}], "dimensions_of_bonding": 3, "is_polar": false, "nearest_neighbours_Å": {"Ag–Zn": 2.72, "Zr–Zn": 2.9}, "neighbours": {"Zr": "8 Zn at 2.90 Å, 4 Zr at 3.12 Å and 2 Ag at 3.48 Å", "Ag": "8 Zn at 2.72 Å, 4 Ag at 3.12 Å and 2 Zr at 3.48 Å", "Zn": "4 Ag at 2.72 Å, 4 Zr at 2.90 Å and 5 Zn (4 at 3.12 and 1 at 3.19 Å)"}, "lowest_mixture_of_other_formulas": [{"formula": "ZrZn2", "space_group": "Fd-3m", "share_of_atoms": 0.75, "formation_energy_eV_per_atom": -0.374, "structure_is_from": "the Materials Project"}, {"formula": "Ag", "share_of_atoms": 0.25}], "energy_above_that_mixture_meV_per_atom": 104}, "structure": {"cell": {"a": 3.115, "c": 6.966}, "sites": [["Zr", "1a", 0, 0, 0], ["Ag", "1b", 0, 0, 0.5], ["Zn", "2h", 0.5, 0.5, 0.271]], "relaxed_in": "r²SCAN", "before_relaxation": {"source": "a calculated one from the Alexandria database", "space_group": "P4/mmm", "cell": {"a": 3.122, "c": 7.147}, "sites": [["Zr", "1a", 0, 0, 0], ["Ag", "1b", 0, 0, 0.5], ["Zn", "2h", 0.5, 0.5, 0.2669]]}}, "notes_on_the_results": {"notes": ["This is the lowest state found from seven collinear starts. The list's distances and energies, per Zr, are from rougher runs with fewer k-points, on the structure relaxed from parallel spins. The differences below zero are too small for those runs to tell, and the lowest had no final run."]}, "run_times": {"relaxation_and_ground_state": ["The learned potential PET-MAD, first guess at the structure, which DFT may not use (4 atoms): 15 s on 4 vCPUs (AMD EPYC).", "r²SCAN single point, 10 runs: from 7 s (4 atoms, 486 k-points, light settings) to 76 s (8 atoms, 256 k-points, spin-polarised, light settings) on 4 vCPUs (Intel Xeon), summing to 3.7 min.", "r²SCAN relaxation (4 atoms, 576 k-points, 7 steps): 15 s on 4 vCPUs (Intel Xeon).", "r²SCAN relaxation (4 atoms, 3,072 k-points, 6 steps): 20 s on 16 vCPUs (Intel Xeon).", "r²SCAN single point with band energies (4 atoms, 648 k-points, bands at 288 k-points): 12 s on 4 vCPUs (Intel Xeon).", "Together these used 23 vCPU-minutes."]}}